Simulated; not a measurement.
{"stack_from_the_bottom_up": "Rh(111) | 4 atomic planes of RuAl(110) | Rh(111)", "subject": "The electrical resistance and the adhesion of a thin crystalline layer between two conductors, as at the floor of a via in a chip's wiring.", "series": ["Conductors on both sides of 4 atomic planes of RuAl(110) (what changes is the conductor, and with it the match of the lattices)", "Liners between two crystals of Rh(111) (what changes is the liner, which is one sheet, a film of about 1 nm, or a few such films)"], "method": {"structure": "Plane-wave PAW r²SCAN in our DFT code, at 0 K, with a smooth cutoff centred on 450 eV and no spin–orbit coupling. The slab has 140 atoms and 63 Å², with vacuum beyond it and a dipole correction. Its crystals share one plane lattice, at which each bulk was relaxed along the normal. Each lead's outer planes keep that bulk's spacing, and the upper ones move as one block. The rest was relaxed with 14 k-points in the plane and 0.2 eV of Gaussian smearing, without spin.", "search": "The learned potentials PET-MAD-XS and PET-MAD proposed forms, in 360 relaxations and short anneals. Those varied each crystal's translation and twin, and the number of each lead's atoms at its face (by whole formula units), which come from or go to its bulk. 2 of 2 independent searches ended within 0.01 J/m² of PET-MAD's lowest. r²SCAN relaxed 3 forms, and the lowest that kept both leads' crystals whole is given, whose start PET-MAD had put 0.02 J/m² over its own. The faces, their terminations and orientation, and the repeat were chosen, and not searched. The interfaces were kept sharp, so mixing and reaction weren't tried.", "resistance": "Landauer transmission at zero bias between two semi-infinite perfect crystals, from plane-wave PAW DFT in our DFT code, in r²SCAN, PBEsol and LAK (the meta-GGA of Lebeda, Aschebrock and Kümmel), all on one structure. The junction's potential comes from a slab of 240 atoms, with about 15 Å or more of each crystal, k-points that span 38 Å or more, a Gaussian smearing of 0.1 eV and no search for lower electronic states. Each crystal's potential comes from a bulk run of its own. The plane waves fade out smoothly around 450 eV in r²SCAN, 360 eV in PBEsol and 570 eV in LAK. The conductance per area, G, is averaged over the electrons' energies at 300 K, with the atoms at rest, and is summed over 74 inequivalent k-points in r²SCAN, on a fixed mesh of 18×8. With G₁ and G₂ the perfect crystals' ballistic conductances, the specific resistance is 1/G − (1/G₁ + 1/G₂)/2, a formula that takes the arriving electrons' directions to be randomised. 1 fΩ m² is 10⁻¹⁵ Ω m².", "adhesion": "The work of adhesion parts two materials. A bare lead is left with a perfect, pure face, for which any atoms come from or go to its bulk, and a film stays on its other side. The stack has the same layers from both ends, so only its upper side was parted. Each half keeps the stack's plane lattice, and was shaken and relaxed by r²SCAN, with no search for reconstructions. The energies are single points with 28 k-points and 0.15 eV of smearing, extrapolated to none, each with a search for lower electronic states, which tries other magnetic orders in r²SCAN only. PBEsol and RPBE use r²SCAN's structures, scaled evenly to their own mean volume of the two leads."}, "checks_and_errors": {"resistance": "This method missed its lab check. On sharp joins of 27 pairs of elemental metals, the main method differed from the resistances measured in cold, mostly sputtered multilayers by a factor of 1.8 on average, with 16 too high, and several off by over threefold. A magnet counted by a quarter of the sum of its two spins' resistances. Without the 4 pairs that mix most in those samples the mean factor was 1.6. Where two pairs' measurements differ by over 75%, it ordered them rightly 83% of the time. Through a layer of h-BN it was many orders of magnitude under the one measurement, whose transferred sheet may not have been in clean contact. We found no usable measurement for a conducting liner, a residue or a compound's join. As a second code, SIESTA with TBtrans repeated 88 of our smaller junctions in PBEsol, on the same structures and by the same formula. Of those, 53 had a liner or residue, and 81 were drawn at random. It gave no result on 2 more. It hadn't finished 2 more. Our DFT code's whole resistance differed from SIESTA's by a median 1.9%, and by at most 17%.", "adhesion": "Works of adhesion missed our lab check, on 12 similar pairs, nearly all with Cu. Clean cells at 0 K differed from the measurements, most of which were made hot, by 99% of their size on average (10 too high).", "our_tests_of_these_stacks": "In 12 stacks, longer leads with refined k-points moved the resistance by under 4%, but by 9% through graphene. In eight, denser k-points moved the work by under 1%. Relaxing 4 Å more of each lead moved the work by up to 3%, and the resistance by up to 4% in six joins and by 5, 9 and 21% through three crystalline films. In 11 such stacks drawn at random, a search of twice the effort from another seed found a form over 0.01 J/m² lower once, by 0.08 J/m². The match matters more: Mo(001) | TiN(001) | Mo(001) had about three times the resistance and twice the adhesion with Mo[100] along TiN[110], atom for atom, as with their cube axes aligned, at 8:9 cells.", "limits": "The film has no vacancies or grain boundaries, and its atoms are at rest, so it lacks a real film's own resistivity, and its resistance needn't rise with its thickness. A real liner is often amorphous, off its formula or oxidised. A small repeat has no widely spaced misfit dislocations, and fixes the crystals' orientation and strain."}, "layers_in_r²SCAN": {"lower Rh": {"crystal": "fcc", "surface_cells": 10, "principal_strains_in_the_plane_percent": [1.7, -1.4], "strain_along_the_normal_percent": -0.1}, "RuAl": {"crystal": "CsCl type", "surface_cells": 5, "principal_strains_in_the_plane_percent": [2.9, -3.2], "height_from_its_lowest_atom_to_its_highest_A": 6.44, "mean_and_largest_distance_of_an_atom_from_its_crystal's_site_A": [0.07, 0.13], "least_angle_between_its_closest_rows_and_those_of_the_crystal_below_deg": 0}, "upper Rh": {"crystal": "fcc", "surface_cells": 10, "principal_strains_in_the_plane_percent": [1.7, -1.4], "strain_along_the_normal_percent": -0.1, "least_angle_between_its_closest_rows_and_those_of_the_crystal_below_deg": 0, "orientation": "the lower lead's"}, "atoms_added_to_the_lower_and_the_upper_lead's_perfect_face": [0, 0]}, "resistance": {"by_method": {"r²SCAN": {"specific_resistance_fOhm_m2": 1.82, "conductance_per_fOhm_m2": 0.4408, "perfect_crystal's_ballistic_conductance_per_fOhm_m2": 2.21, "percent_of_channels_reflected": 80.0, "change_in_the_resistance_on_every_other_k_point_percent": 2.8}, "PBEsol": {"specific_resistance_fOhm_m2": 1.69, "conductance_per_fOhm_m2": 0.4662, "perfect_crystal's_ballistic_conductance_per_fOhm_m2": 2.19, "percent_of_channels_reflected": 78.7, "change_in_the_resistance_on_every_other_k_point_percent": 2.1}, "LAK": {"specific_resistance_fOhm_m2": 1.96, "conductance_per_fOhm_m2": 0.4161, "perfect_crystal's_ballistic_conductance_per_fOhm_m2": 2.24, "percent_of_channels_reflected": 81.4, "change_in_the_resistance_on_every_other_k_point_percent": 2.0}}, "range_across_methods_as_percent_of_their_mean": 14.7, "what_it_adds_to_a_via_of_10_by_10_nm_in_r²SCAN_ohm": 18.2}, "adhesion": {"RuAl | upper Rh": {"work_of_adhesion_J_m2": {"r²SCAN": 4.44, "PBEsol": 4.74, "RPBE": 3.71}, "work_functions_of_the_parted_faces_in_r²SCAN_eV": {"lower half": 4.79, "upper half": 5.13}}}, "with_copper_for_comparison": {"Cu(111) | 4 atomic planes of RuAl(110) | Cu(111)": {"specific_resistance_fOhm_m2": {"r²SCAN": 1.92, "PBEsol": 1.72, "LDA": 1.71}, "work_of_adhesion_J_m2": {"r²SCAN": 3.15, "PBEsol": 3.33, "RPBE": 2.44}, "notes": ["r²SCAN's resistance is with spin, and with moments of up to 0.3 μB at or near the film. Without spin the same structure has 1.76 fΩ m² (8% less). PBEsol and LDA lost those moments, which may be an artefact of r²SCAN, so the value without spin is the one to compare across methods."]}}, "bonds_and_charges_in_r²SCAN": {"lower Rh | RuAl": {"spacing_of_the_two_first_layers_A": 2.19, "their_ranges_of_heights_A": [0.22, 0.11], "pairs_of_the_two_materials": {"Rh-Al": {"shortest_A": 2.54, "within_3.16_A": {"per_nm2": 22.3, "mean_A": 2.69}}, "Rh-Ru": {"shortest_A": 2.55, "within_3.44_A": {"per_nm2": 25.5, "mean_A": 2.73}}}, "atoms_at_the_interface": {"lower Rh": {"Rh": {"atoms": 10, "mean_bader_charge_e": -0.29, "mean_hirshfeld_moment_muB": -0.01}}, "RuAl": {"Ru": {"atoms": 5, "mean_bader_charge_e": -1.41, "mean_hirshfeld_moment_muB": 0.01}, "Al": {"atoms": 5, "mean_bader_charge_e": 2.12, "mean_hirshfeld_moment_muB": 0.0}}}}, "RuAl | upper Rh": {"spacing_of_the_two_first_layers_A": 2.19, "their_ranges_of_heights_A": [0.11, 0.22], "pairs_of_the_two_materials": {"Al-Rh": {"shortest_A": 2.54, "within_3.16_A": {"per_nm2": 22.3, "mean_A": 2.69}}, "Ru-Rh": {"shortest_A": 2.55, "within_3.44_A": {"per_nm2": 27.1, "mean_A": 2.77}}}, "atoms_at_the_interface": {"RuAl": {"Ru": {"atoms": 5, "mean_bader_charge_e": -1.41, "mean_hirshfeld_moment_muB": 0.01}, "Al": {"atoms": 5, "mean_bader_charge_e": 2.12, "mean_hirshfeld_moment_muB": 0.0}}, "upper Rh": {"Rh": {"atoms": 10, "mean_bader_charge_e": -0.29, "mean_hirshfeld_moment_muB": -0.01}}}}, "the leads' deeper relaxed planes": {"lower Rh": {"Rh": {"atoms": 20, "mean_bader_charge_e": 0.0, "mean_hirshfeld_moment_muB": -0.06}}, "upper Rh": {"Rh": {"atoms": 20, "mean_bader_charge_e": 0.0, "mean_hirshfeld_moment_muB": -0.06}}}, "net_bader_charge_e_per_nm2": {"lower Rh": -4.7, "RuAl": 9.4, "upper Rh": -4.7}}, "notes": ["r²SCAN found moments of up to 0.4 μB in the stack, 0.4 μB in the lower half and 0.5 μB in the upper half, counting the slab's far faces. The other methods' single points lost them, so those moments may be an artefact of r²SCAN."], "structure": {"about": "The relaxed slab. Its first 20 atoms and its next 20 are perfect crystal, which the lower and the upper lead continue.", "cell_A": [[5.3055, 0.0, 0.0], [-1.4699, 11.8174, 0.0], [0.0, 0.0, 42.0]], "atoms_A": [["Rh", -0.014, 3.21, 8.693], ["Rh", 3.937, 5.574, 8.693], ["Rh", 2.581, 7.937, 8.693], ["Rh", 1.226, 10.301, 8.693], ["Rh", 1.341, 0.847, 8.693], ["Rh", 2.639, 3.21, 8.693], ["Rh", 1.284, 5.574, 8.693], ["Rh", -0.071, 7.937, 8.693], ["Rh", 3.879, 10.301, 8.693], ["Rh", 3.994, 0.847, 8.693], ["Rh", 3.962, 4.013, 6.5], ["Rh", 2.607, 6.376, 6.5], ["Rh", 1.252, 8.74, 6.5], ["Rh", -0.103, 11.103, 6.5], ["Rh", 0.011, 1.649, 6.5], ["Rh", 1.309, 4.013, 6.5], ["Rh", -0.046, 6.376, 6.5], ["Rh", 3.904, 8.74, 6.5], ["Rh", 2.549, 11.103, 6.5], ["Rh", 2.664, 1.649, 6.5], ["Rh", 1.42, 4.342, 32.574], ["Rh", 0.065, 6.705, 32.574], ["Rh", 4.015, 9.069, 32.574], ["Rh", 2.66, 11.432, 32.574], ["Rh", 2.775, 1.978, 32.574], ["Rh", 4.073, 4.342, 32.574], ["Rh", 2.718, 6.705, 32.574], ["Rh", 1.363, 9.069, 32.574], ["Rh", 0.008, 11.432, 32.574], ["Rh", 0.122, 1.978, 32.574], ["Rh", 2.75, 3.539, 34.766], ["Rh", 1.395, 5.903, 34.766], ["Rh", 0.04, 8.266, 34.766], ["Rh", -1.315, 10.63, 34.766], ["Rh", 4.105, 1.176, 34.766], ["Rh", 0.097, 3.539, 34.766], ["Rh", 4.048, 5.903, 34.766], ["Rh", 2.692, 8.266, 34.766], ["Rh", 1.337, 10.63, 34.766], ["Rh", 1.452, 1.176, 34.766], ["Rh", 3.891, 0.768, 15.298], ["Rh", 2.56, 3.17, 15.392], ["Rh", 1.301, 5.596, 15.279], ["Rh", -0.032, 7.95, 15.233], ["Rh", 3.859, 10.294, 15.176], ["Rh", 1.261, 0.792, 15.243], ["Rh", -0.101, 3.133, 15.286], ["Rh", 3.953, 5.561, 15.376], ["Rh", 2.637, 7.977, 15.279], ["Rh", 1.192, 10.287, 15.177], ["Rh", 2.625, 1.616, 13.077], ["Rh", 1.292, 3.97, 13.089], ["Rh", -0.038, 6.323, 13.087], ["Rh", 3.916, 8.687, 13.016], ["Rh", 2.525, 11.057, 13.031], ["Rh", -0.032, 1.612, 13.055], ["Rh", 3.942, 3.966, 13.108], ["Rh", 2.62, 6.327, 13.073], ["Rh", 1.267, 8.68, 13.041], ["Rh", -0.127, 11.065, 13.009], ["Rh", 1.306, 2.412, 10.871], ["Rh", -0.041, 4.766, 10.875], ["Rh", 3.929, 7.125, 10.863], ["Rh", 2.567, 9.49, 10.845], ["Rh", 2.664, 0.05, 10.85], ["Rh", 3.954, 2.412, 10.871], ["Rh", 2.618, 4.769, 10.879], ["Rh", 1.272, 7.119, 10.858], ["Rh", -0.082, 9.494, 10.844], ["Rh", 0.009, 0.048, 10.851], ["Ru", 4.151, 2.062, 17.477], ["Ru", 0.613, 4.362, 17.447], ["Ru", 2.386, 6.672, 17.457], ["Ru", -1.128, 9.034, 17.413], ["Ru", 0.9, 11.525, 17.429], ["Al", 3.265, 4.363, 17.52], ["Al", -0.25, 6.697, 17.464], ["Al", 1.539, 9.069, 17.439], ["Al", 3.543, 11.487, 17.462], ["Al", 1.482, 2.031, 17.487], ["Ru", 2.361, 3.18, 19.579], ["Ru", 4.181, 5.546, 19.558], ["Ru", 0.687, 7.906, 19.516], ["Ru", 2.527, 10.28, 19.509], ["Ru", 0.545, 0.836, 19.551], ["Al", 1.523, 5.539, 19.65], ["Al", 3.333, 7.908, 19.61], ["Al", -0.13, 10.275, 19.558], ["Al", 3.202, 0.829, 19.645], ["Al", -0.28, 3.195, 19.676], ["Ru", 0.634, 4.375, 21.752], ["Ru", 2.447, 6.735, 21.711], ["Ru", -1.039, 9.101, 21.687], ["Ru", 0.776, 11.446, 21.713], ["Ru", 4.102, 2.0, 21.757], ["Al", -0.2, 6.742, 21.618], ["Al", 1.603, 9.087, 21.591], ["Al", 3.425, 11.451, 21.618], ["Al", 1.453, 2.007, 21.709], ["Al", 3.293, 4.372, 21.659], ["Ru", 4.242, 5.611, 23.809], ["Ru", 0.711, 7.923, 23.82], ["Ru", 2.478, 10.222, 23.791], ["Ru", 0.419, 0.754, 23.834], ["Ru", 2.446, 3.245, 23.857], ["Al", 3.363, 7.92, 23.747], ["Al", -0.16, 10.252, 23.776], ["Al", 3.082, 0.793, 23.805], ["Al", -0.221, 3.21, 23.826], ["Al", 1.572, 5.586, 23.807], ["Rh", 2.698, 6.716, 25.896], ["Rh", 1.446, 9.143, 25.982], ["Rh", 0.091, 11.489, 26.013], ["Rh", 0.162, 1.995, 26.086], ["Rh", 4.019, 4.302, 25.989], ["Rh", 0.044, 6.679, 25.986], ["Rh", 4.091, 9.107, 25.871], ["Rh", 2.766, 11.512, 25.969], ["Rh", 2.801, 1.986, 26.093], ["Rh", 1.382, 4.33, 26.043], ["Rh", 4.034, 5.952, 28.195], ["Rh", 2.711, 8.313, 28.159], ["Rh", 1.38, 10.667, 28.209], ["Rh", 1.478, 1.213, 28.255], ["Rh", 0.083, 3.599, 28.227], ["Rh", 1.386, 5.957, 28.182], ["Rh", 0.055, 8.31, 28.176], ["Rh", -1.276, 10.664, 28.187], ["Rh", 4.132, 1.222, 28.235], ["Rh", 2.739, 3.591, 28.253], ["Rh", 0.077, 5.16, 30.409], ["Rh", 4.035, 7.51, 30.387], ["Rh", 2.7, 9.868, 30.395], ["Rh", 2.81, 0.414, 30.415], ["Rh", 1.432, 2.785, 30.423], ["Rh", 2.725, 5.154, 30.404], ["Rh", 1.389, 7.513, 30.391], ["Rh", 0.043, 9.867, 30.394], ["Rh", 0.156, 0.411, 30.416], ["Rh", 4.089, 2.788, 30.421]]}, "run_times": ["r²SCAN relaxation of a bulk crystal, in our DFT code (1 atoms): 4 s on 8 vCPUs (AMD EPYC).", "r²SCAN relaxation of a bulk crystal, in our DFT code (2 atoms): 8 s on 16 vCPUs (AMD EPYC).", "r²SCAN relaxation of the bulk crystals on their common plane lattice, in our DFT code (1 atoms): 148 s on 16 vCPUs (Intel Xeon).", "search for the stack's forms with the learned potentials PET-MAD-XS and PET-MAD, 2 runs (140 atoms): 429 to 554 s each on 16 vCPUs (AMD EPYC).", "r²SCAN relaxation of the stack, in our DFT code, 3 runs (140 atoms): 332 to 443 s each on 32 vCPUs (AMD EPYC, Intel Xeon).", "r²SCAN single point, in our DFT code (140 atoms): 6,502 s on 32 vCPUs (Intel Xeon).", "r²SCAN relaxation of one of the parted halves, in our DFT code, 2 runs (50 to 90 atoms): 99 to 225 s each on 16 vCPUs (AMD EPYC, Intel Xeon).", "r²SCAN single point, in our DFT code, 2 runs (50 to 90 atoms): 1,879 to 6,481 s each on 16 vCPUs (Intel Xeon).", "r²SCAN relaxation of one of the parted halves, in our DFT code (90 atoms): 23 s on one H100.", "r²SCAN single point, in our DFT code (90 atoms): 92 s on one H100.", "PBEsol relaxation of a bulk crystal, in our DFT code (1 atoms): 9 s on 8 vCPUs (AMD EPYC).", "PBEsol single point, in our DFT code, 2 runs (90 to 140 atoms): 20 to 33 s each on one H100.", "RPBE relaxation of a bulk crystal, in our DFT code (1 atoms): 6 s on 8 vCPUs (AMD EPYC).", "RPBE single point, in our DFT code, 2 runs (90 to 140 atoms): 24 to 41 s each on one H100.", "PBEsol single point, in our DFT code (50 atoms): 255 s on 16 vCPUs (Intel Xeon).", "RPBE single point, in our DFT code (50 atoms): 630 s on 16 vCPUs (Intel Xeon).", "r²SCAN transmission in our DFT code (240 atoms): 123 s on one H100.", "PBEsol transmission in our DFT code (240 atoms): 100 s on one H100.", "LAK transmission in our DFT code (240 atoms): 140 s on one H100."]}